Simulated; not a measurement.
{"formula": "BiSbTe3", "space_group": "P2/m", "property": "a dopant's or impurity's charge states, levels and formation energy", "of": {"defect": "Cr on Bi's site"}, "series": ["Guests on Bi's site in BiSbTe3 (P2/m)", "Cr on Bi's site in different crystals"], "results": {"r²SCAN+rVV10": {"method": {"name": "r²SCAN+rVV10 supercell at one k-point, searched from several starting structures in PBEsol, corrected for its size, and set against HSE06's band edges", "program": "VASP 6.6.1 for the supercells and the alignment of the band edges, and our DFT code for the host's permittivities, gap in HSE06 and competing phases, with our own scripts for the search, the relaxations and the size correction", "known_error": "As it's run here, against 45 measured levels of 3d metals on a site (19 in Si or Ge), this method was 0.21 eV off on average, or 17% of the gap (101% at worst), and mostly too high, where guessing mid-gap is 24% off. Any that it didn't find in the gap (8) count as at its edge. That missed our pass mark, since it often mistook the change from one guest to another. As it's run here, 30 levels of 3d metals were 0.19 eV from measured ones on average, or 22% of their mean depth, and mostly too high. Any that it didn't find in the gap (1) count as at its edge. For impurities of all sorts it missed our pass mark in Ge, since it lacked over a fifth of the levels and it often mistook the change from one guest to another: 29 levels were 24% of the gap off on average, and mostly too high. The tests of the method as it's run here weren't blind: the calculation, and our rules for which values count, were refined after results on those cases had been seen, though nothing was fitted to them. With earlier builds and no larger supercell, a blind test passed our mark on 28 levels of Ti to Cu, nearly all in tetrahedral semiconductors, whose depths were 0.18 eV from measured ones on average (21% of the mean depth), though both in gaps of over 3.5 eV were 0.8 eV too high. Formation energies were checked only for 8 interstitial 3d metals in Si, and were 0.43 eV (16%) from measured ones on average, and mostly too low.", "formation_energies": "They are VASP's, and aren't shifted to our DFT code's, since no repeat in that code gave one. Only one of the host's elements is set by our DFT code's formation energy of the host. VASP's PAW files here are lighter, and on 247 binary compounds such files' formation energies differed from our DFT code's by 2% on average, but by up to 0.6 eV an ion in oxides."}, "values": {"stable_charges": null, "transition_levels": null, "formation_energy_with_fermi_level_at_valence_band_top_eV": null, "formation_energy_with_fermi_level_in_mid_gap_eV": null}}, "HSE06": {"method": {"name": "HSE06 supercell at one k-point, with the atoms relaxed from where r²SCAN+rVV10 left them after a search in PBEsol, and corrected for its size", "program": "Our DFT code, after the semilocal runs in VASP 6.6.1, with our own scripts for the search, the relaxations and the size correction", "known_error": "As it's run here, against 45 measured levels of 3d metals on a site (19 in Si or Ge), this method was 0.18 eV off on average, or 16% of the gap (101% at worst), where guessing mid-gap is 24% off. Any that it didn't find in the gap (7) count as at its edge. That missed our pass mark, since it often mistook the change from one guest to another. As it's run here, 30 levels of 3d metals were 0.18 eV from measured ones on average, or 21% of their mean depth. Any that it didn't find in the gap (5) count as at its edge. For impurities of all sorts it missed our pass mark in Ge, since it lacked over a fifth of the levels and it often mistook the change from one guest to another: 30 levels were 24% of the gap off on average, and mostly too high. The tests of the method as it's run here weren't blind: the calculation, and our rules for which values count, were refined after results on those cases had been seen, though nothing was fitted to them."}, "values": {"stable_charges": null, "transition_levels": null}}, "DD-RSH-CAM": {"method": {"name": "DD-RSH-CAM supercell at one k-point, with the atoms relaxed from where r²SCAN+rVV10 left them after a search in PBEsol, and corrected for its size", "program": "Our DFT code, after the semilocal runs in VASP 6.6.1, with our own scripts for the search, the relaxations and the size correction", "known_error": "As it's run here, against 42 measured levels of 3d metals on a site (19 in Si or Ge), this method was 0.23 eV off on average, or 19% of the gap (89% at worst), where guessing mid-gap is 24% off. Any that it didn't find in the gap (7) count as at its edge. That missed our pass mark, since it often mistook the change from one guest to another. It gave no value for 3 more. As it's run here, 27 levels of 3d metals were 0.44 eV from measured ones on average, or 51% of their mean depth. We count that as a miss. Any that it didn't find in the gap (7) count as at its edge. It gave no value for 3 more, which may be the harder ones. For impurities of all sorts it missed our pass mark in Ge, since it lacked over a fifth of the levels and it often mistook the change from one guest to another: 30 levels were 23% of the gap off on average, and mostly too high. The tests of the method as it's run here weren't blind: the calculation, and our rules for which values count, were refined after results on those cases had been seen, though nothing was fitted to them."}, "values": {"stable_charges": null, "transition_levels": null}}}, "explaining_quantities": {"about": "These are for the first supercell, and the charges that came out stable, except those whose energy is only an estimate. Each functional relaxes from the last one's structure, and stops once it's predicted to gain under 8 meV more (16 in r²SCAN, after its first step), so distances may be a few hundredths of an Å off its own minimum, or still the last one's. One k-point can split bonds that should be equal, by as much as 6% for a soft centre in a narrow gap, and so a splitting of that size doesn't show a real distortion. A guest's move off its site may be false too. Orbitals are Kohn–Sham ones at the supercell's one k-point, which misses the band edges, and count from that functional's own valence-band top with no correction for the cell's charge, so they aren't transition levels. The nearest atoms needn't all be bonded.", "host_band_edges_on_r²SCAN+rVV10's_structure_with_the_mean_potentials_aligned": {"r²SCAN+rVV10": {"valence_band_top_eV": 0.0, "conduction_band_bottom_eV": 0.44}, "HSE06": {"valence_band_top_eV": -0.16, "conduction_band_bottom_eV": 0.44}}, "r²SCAN+rVV10": {"moments_and_shares": "within VASP's atomic spheres", "nearest_atoms_of_the_replaced_atom_Å": {"Te": [3.05, 3.06, 3.09, 3.22, 3.22, 3.24]}, "by_charge": {"0": {"is_settled": false, "nearest_atoms_Å": {"Te": [2.8, 2.8, 2.81, 2.84, 2.84, 2.86]}, "largest_move_of_a_host_atom_Å": 0.46, "the_cell's_moment_μB": 3, "moment_on_the_guest_μB": 3.0, "highest_filled_orbital": {"eV": -0.22, "percent_on_the_guest": 4}, "lowest_empty_orbital": {"eV": 0.46, "percent_on_the_guest": 43}}, "-1": {"is_settled": false, "nearest_atoms_Å": {"Te": [2.83, 2.84, 2.89, 2.9, 2.96, 3.05]}, "guest_off_its_site_Å": 0.21, "largest_move_of_a_host_atom_Å": 0.36, "the_cell's_moment_μB": 4, "moment_on_the_guest_μB": 3.4, "highest_filled_orbital": {"eV": 0.24, "percent_on_the_guest": 52}, "lowest_empty_orbital": {"eV": 0.69, "percent_on_the_guest": 22}}}}, "HSE06": {"moments_and_shares": "Hirshfeld's and Voronoi's, in our DFT code", "nearest_atoms_of_the_replaced_atom_Å": {"Te": [3.04, 3.06, 3.08, 3.21, 3.21, 3.23]}, "by_charge": {"0": {"is_settled": false, "nearest_atoms_Å": {"Te": [2.79, 2.8, 2.81, 2.83, 2.83, 2.85]}, "largest_move_of_a_host_atom_Å": 0.45, "the_cell's_moment_μB": 3, "moment_on_the_guest_μB": 3.38, "highest_filled_orbital": {"eV": -0.22, "percent_on_the_guest": 1}, "lowest_empty_orbital": {"eV": 0.78, "percent_on_the_guest": 23}}, "-1": {"is_settled": false, "nearest_atoms_Å": {"Te": [2.83, 2.84, 2.87, 2.88, 3.04, 3.14]}, "guest_off_its_site_Å": 0.21, "largest_move_of_a_host_atom_Å": 0.36, "the_cell's_moment_μB": 4, "moment_on_the_guest_μB": 3.85, "highest_filled_orbital": {"eV": -0.12, "percent_on_the_guest": 13}, "lowest_empty_orbital": {"eV": 0.98, "percent_on_the_guest": 1}}}}, "DD-RSH-CAM": {"moments_and_shares": "Hirshfeld's and Voronoi's, in our DFT code", "nearest_atoms_of_the_replaced_atom_Å": {"Te": [3.05, 3.06, 3.09, 3.22, 3.22, 3.24]}, "by_charge": {"-1": {"is_settled": false, "nearest_atoms_Å": {"Te": [2.87, 2.88, 2.92, 2.93, 3.04, 3.13]}, "guest_off_its_site_Å": 0.22, "largest_move_of_a_host_atom_Å": 0.32, "the_cell's_moment_μB": 4, "moment_on_the_guest_μB": 3.89, "highest_filled_orbital": {"eV": -0.21, "percent_on_the_guest": 2}, "lowest_empty_orbital": {"eV": 0.79, "percent_on_the_guest": 1}}}}}, "structure": {"host": {"relaxed_in": "r²SCAN+rVV10", "relaxed_by": "our DFT code", "cell": {"a": 7.526, "b": 4.339, "c": 10.692, "beta": 103.61}, "sites": [["Bi", "2m", 0.3967, 0, 0.1951], ["Sb", "2n", 0.1013, 0.5, 0.8084], ["Te", "1a", 0, 0, 0], ["Te", "1e", 0.5, 0.5, 0], ["Te", "2m", 0.2064, 0, 0.646], ["Te", "2n", 0.2771, 0.5, 0.3604]], "starting_structure": "an ordered model of a disordered alloy, made by putting other elements into a structure from the Materials Project or the Crystallography Open Database and relaxing it with the learned potential PET-OMat"}, "defect_in_r²SCAN+rVV10": {"supercell_vectors_Å": [[-7.526, 8.678, 0.004], [5.016, 4.339, 10.388], [2.51, 8.678, -10.393]], "the_16_nearest_atoms_from_the_guest_by_charge_Å": {"0, not settled": [["Te", -1.14, -1.88, 1.73], ["Te", 2.24, -0.01, 1.69], ["Te", -1.12, 1.89, 1.75], ["Te", 1.16, 2.02, -1.63], ["Te", 1.16, -2.01, -1.64], ["Te", -2.34, 0.0, -1.64], ["Sb", -3.68, 2.15, 0.24], ["Sb", -3.71, -2.13, 0.25], ["Bi", 0.02, -4.29, 0.29], ["Sb", 3.72, -2.17, 0.25], ["Sb", 3.73, 2.17, 0.26], ["Bi", -0.01, 4.32, 0.29], ["Sb", -1.28, 2.18, -3.74], ["Sb", -1.26, -2.18, -3.75], ["Bi", 2.52, 0.0, -3.77], ["Te", -4.91, -0.01, 1.95]], "-1, not settled": [["Te", -1.2, -1.93, 1.69], ["Te", -1.19, 1.94, 1.7], ["Te", 1.12, -2.03, -1.72], ["Te", 1.14, 2.03, -1.73], ["Te", 2.41, -0.01, 1.72], ["Te", -2.46, 0.0, -1.79], ["Sb", 3.7, -2.13, 0.2], ["Bi", -0.02, -4.27, 0.22], ["Sb", 3.71, 2.13, 0.2], ["Sb", -3.72, -2.13, 0.16], ["Sb", -3.71, 2.16, 0.13], ["Bi", -0.06, 4.3, 0.2], ["Bi", 2.48, 0.0, -3.85], ["Sb", -1.31, 2.19, -3.81], ["Sb", -1.3, -2.18, -3.83], ["Te", -4.94, 0.0, 1.84]]}}}, "notes": {"on all the methods": ["Charges from +3 to −1 were calculated, in a supercell of 50 atoms whose images lie 11.5 Å apart. There, at one mean-value k-point, away from Γ, VASP relaxed 39 defect structures with PBEsol, and then, with r²SCAN+rVV10, the best at each charge that the defect held. A relaxation stops, often at its first step in the second functional, once it is predicted to gain under 4 meV more in the first or 8 meV in the second (16 after its first step), and that gain is counted. One that runs out of steps may have up to 50 meV left. The size correction (after Kumagai and Oba) uses a static permittivity of 27 to 160 by axis. Across a direct gap of only 0.47 eV that permittivity may be too large, and so the correction too small. It may also be unconverged.", "Only the nearest neighbours are listed, so longer bonds may be left out.", "Every value leaves out spin–orbit coupling, which in r²SCAN+rVV10 narrows the host's gap by 0.35 eV (78%).", "The host was relaxed with its symmetry kept. On a coarser k-mesh that both codes took, VASP's gap with the supercell's PAW files differs from our DFT code's in HSE06 by −0.069 eV (−11.4%), and in DD-RSH-CAM by −0.055 eV (−11.9%). The conduction-band bottom is set by our DFT code's gap, so depths below it from VASP's cells would change by as much against VASP's own.", "DD-RSH-CAM's share of exact exchange comes from the electronic permittivity in r²SCAN, and wasn't made self-consistent. Fitted to the screening in the random-phase approximation on r²SCAN's bands, its inverse range is 1.17 Å⁻¹.", "Spin–orbit coupling closes the host's gap in r²SCAN, or nearly does, and may invert its bands, so that gap's change may understate how far the edges move.", "The search can miss a lower structure. In the quickest 59 settled defects of a random sample, twelve further random starting structures at each charge that they held lowered the least energy at some Fermi level by over 0.1 eV in 8, in r²SCAN's first supercell, and by up to 1.3 eV (26% of that gap). This record's search had no such random structures.", "These energies are the first supercell's alone, at one k-point. ", "To scale any error here, 0.1 eV is 17% of this crystal's gap in HSE06. The tests and other runs of ours that the methods' notes cite mostly used earlier builds of the programs."], "on r²SCAN+rVV10": ["The band edges are HSE06's, by our DFT code, 0.6 eV apart, with the top placed by VASP. Aligned by the mean electrostatic potential, HSE06's valence-band top lies 0.16 eV below r²SCAN+rVV10's, and its conduction-band bottom 0.01 eV above r²SCAN+rVV10's, whose gap is 0.44 eV with the supercell's settings. Unless it is said below, a deep level stays put while those edges move, so its depth changes by that edge's shift.", "The defect's levels aren't settled, since at a charge of +1 a run didn't finish or didn't settle.", "The study goes on without counting those runs of the defect, so none of the numbers below is settled. That leaves no calculated state at a charge of +1, though one there may be stable. It may lie far lower, so any formation energy below may be far too high, and any charge beyond those that were calculated is a guess. As the Fermi level rises through the gap, the defect's charge goes from 0 to −1. (0/−1) lies 0.49 eV above the valence-band top and 0.11 eV below the conduction-band bottom.", "At a charge of 0, with three unpaired electrons and 84% of the atoms' spin on one Cr, it has 6 Te at 2.80 to 2.86 Å, where Bi had 6 Te at 3.06 to 3.23 Å, and lies 0.3 Å off the site. At a charge of −1, with four unpaired electrons and 86% of the atoms' spin on one Cr, it has 6 Te at 2.83 to 3.05 Å, where Bi had 6 Te at 3.06 to 3.23 Å.", "Formation energy, not settled: 0.33 eV with the Fermi level in mid-gap (0.33 eV at the valence-band top and 0.22 eV at the conduction-band bottom), under the conditions of growth that favour the defect most, with chemical potentials, counted from the elements at 0 K, of −0.96 eV for Cr and −0.48 eV for Bi, in equilibrium with solid Bi₂Te₃ from the Materials Project and solid Cr₂Te₃ from the Materials Project. These energies put the crystal 2 meV per atom above its competing phases of other formulas, which is within the functional's error, so it is taken as level with them, which narrows the chemical potentials' range or fixes them.", "Where Cr has a partly filled d or f shell, its levels are less sure, since r²SCAN misplaces such a shell.", "The chemical potentials rest on energies at 0 K in r²SCAN+rVV10, by our DFT code, of the elements, the host and any competing phases, each relaxed within its symmetry and searched for lower magnetic states in small cells. Those phases were picked from lists of known and predicted crystals by earlier calculations and learned potentials' estimates, so one may have been missed. Unmeasured cells that seem to be only the host with a little of the guest weren't counted.", "The formation energy depends only on the difference between the two chemical potentials, and other pairs may give the same."], "on HSE06": ["The defect's levels aren't settled, since at a charge of +1 a run didn't finish or didn't settle. The study goes on without counting those runs of the defect, so none of the numbers below is settled. That leaves no calculated state at a charge of +1, though one there may be stable. It may lie far lower, so any formation energy below may be far too high, and any charge beyond those that were calculated is a guess.", "Our DFT code then relaxed the perfect cell and four of the defect's structures in HSE06, on the same lattice but without dispersion forces. The perfect cell's atoms moved by up to 0.05 Å, which gained 0.05 eV, and the defect's structures were given the same moves beforehand. The valence-band top and the gap of 0.63 eV are HSE06's by our DFT code for the crystal's own cell, whose atoms were relaxed likewise, but on a k-mesh and with its symmetry kept. That widened the gap by 0.03 eV.", "At each structure's end our DFT code searched for a lower electronic state, with the net spin free. The atoms were held in that search, so it can miss a state that is lower only once they have moved. For the states that count it found none more than 0.03 eV lower.", "As the Fermi level rises through the gap, the defect's charge goes from 0 to −1. (0/−1) lies 0.30 eV above the valence-band top and 0.33 eV below the conduction-band bottom.", "Counting from the valence-band top, the study from r²SCAN+rVV10's energies, in HSE06's gap of 0.60 eV on r²SCAN's structure, has (0/−1) at 0.49 eV.", "At a charge of 0, with three unpaired electrons and 85% of the atoms' spin on one Cr, it has 6 Te at 2.79 to 2.85 Å, where Bi had 6 Te at 3.06 to 3.22 Å, and lies 0.3 Å off the site. At a charge of −1, with four unpaired electrons and 92% of the atoms' spin on one Cr, it has 6 Te at 2.83 to 3.14 Å, where Bi had 6 Te at 3.06 to 3.22 Å.", "In HSE06 some of the charge is in a band at a charge of +3, so that state is left out.", "The defect's own relaxation in HSE06 gained 0.02 eV at 0 and 0.04 eV at −1.", "At a charge of 0 the defect can capture an electron from the conduction-band bottom, which frees 0.33 eV. Its luminescence isn't settled, since its levels aren't, so these numbers are only for information. The atoms then move, by 5.3 amu^½ Å in mass-weighted distance, and give 0.31 eV to phonons, so the emission peaks at 0.03 eV. Of that relaxation, 0.05 eV is the correction for the cell's size, mostly for the ions' polarisation beyond it. The motion and its forces are only those within the cell. By the forces that set off that motion, the phonons' mean energy is 11 meV, and so the Huang–Rhys factor is 29. That makes the band 0.13 eV wide at half its height in the cold, and 0.30 eV at 300 K. The two states' parabolas cross 0.00 eV up, which is the classical barrier to capture without light. Any error in HSE06's gap passes into these energies.", "Where Cr has a partly filled d or f shell, its levels are less sure, since its starting structures and spins come from semilocal functionals, and a hybrid too can misplace such a shell."], "on DD-RSH-CAM": ["The defect's levels aren't settled, since at a charge of +1 a run didn't finish or didn't settle. The study goes on without counting those runs of the defect, so none of the numbers below is settled. That leaves no calculated state at a charge of +1, though one there may be stable. It may lie far lower, so any formation energy below may be far too high, and any charge beyond those that were calculated is a guess.", "Our DFT code then relaxed the perfect cell and four of the defect's structures in DD-RSH-CAM, on the same lattice but without dispersion forces. The perfect cell's atoms moved by up to 0.02 Å, which gained 0.00 eV, and the defect's structures were given the same moves beforehand. The valence-band top and the gap of 0.47 eV are DD-RSH-CAM's by our DFT code for the crystal's own cell, whose atoms were relaxed likewise, but on a k-mesh and with its symmetry kept. That widened the gap by 0.01 eV. DD-RSH-CAM's share of exact exchange falls from 100% at short range to 3% at long range, which is the inverse of the crystal's electronic permittivity, and is half way between at 0.4 Å.", "At each structure's end our DFT code searched for a lower electronic state, with the net spin free. The atoms were held in that search, so it can miss a state that is lower only once they have moved. At a charge of +3 it found a state 3.20 eV lower, with a net moment of 2.0 μB, which isn't counted, since a carrier is in a band or a wide orbital there, which gains too much by exchange with itself in so small a cell.", "As the Fermi level rises through the gap, the defect's charge goes from 0 to −1. (0/−1) isn't settled: at a charge of 0, a further hole may well be held like the one before it, but this method can't show by how much. It isn't known whether the defect can turn positive.", "Counting from the valence-band top, the study from r²SCAN+rVV10's energies, in HSE06's gap of 0.6 eV, has (0/−1) at 0.49 eV. That puts (0/−1) 0.11 eV below HSE06's conduction-band bottom.", "At a charge of −1, with four unpaired electrons and 94% of the atoms' spin on one Cr, it has 6 Te at 2.87 to 3.13 Å, where Bi had 6 Te at 3.06 to 3.23 Å.", "The defect's own relaxation in DD-RSH-CAM gained 0.15 eV at +3, 0.02 eV at 0 and 0.05 eV at −1.", "Where Cr has a partly filled d or f shell, its levels are less sure, since its starting structures and spins come from semilocal functionals, and a hybrid too can misplace such a shell.", "These further numbers aren't settled. By DD-RSH-CAM's own states, at +3, 0 and −1, (0/−1) lies 0.09 eV inside the valence band."]}, "run_times": ["HSE06 single point, with a search for lower states, in our DFT code, 2 runs (50 atoms): 965 to 1,905 s each on 8 vCPUs (Intel Xeon).", "HSE06 relaxation, with a search for lower states, in our DFT code, 5 runs (50 atoms): 405 to 3,278 s each on 8 vCPUs (AMD EPYC, Intel Xeon).", "HSE06 band edges of the host in our DFT code, 2 runs (10 atoms): 20 to 28 s each on 16 vCPUs (AMD EPYC).", "HSE06 relaxation of the host's own cell in our DFT code (10 atoms): 47 s on 8 vCPUs (AMD EPYC).", "DD-RSH-CAM single point, with a search for lower states, in our DFT code (50 atoms): 1,613 s on 8 vCPUs (Intel Xeon).", "DD-RSH-CAM relaxation, with a search for lower states, in our DFT code, 5 runs (50 atoms): 926 to 4,092 s each on 8 vCPUs (AMD EPYC, Intel Xeon).", "DD-RSH-CAM band edges of the host in our DFT code, 2 runs (10 atoms): 23 to 28 s each on 16 vCPUs (AMD EPYC).", "DD-RSH-CAM relaxation of the host's own cell in our DFT code (10 atoms): 58 s on 8 vCPUs (AMD EPYC)."]}